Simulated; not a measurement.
{"formula": "CuCoP2O7", "space_group": "P1", "property": "electric field gradients and quadrupole couplings", "method": {"name": "r²SCAN+U (U = 2.3 eV on Co)", "program": "dft", "known_error": "In our tests on 74 crystals, none a known magnet or with a U, 83 quadrupole couplings lay typically 10% from the measured ones, but small ones can be far off, and in four salts with nearly degenerate d orbitals Fe's Mössbauer splittings were mostly 1.6 to 3 times too large."}, "notes": ["The gradients are for atoms at rest. Vzz is the tensor's principal value of largest size. A coupling is the size of eQVzz/h, for the isotope's tabulated quadrupole moment Q (Stone, IAEA, INDC(NDS)-0833, 2021). A site's number counts its element's sites in the structure's order.", "The gradients are those of the magnetic state, whose order, uneven filling of the orbitals or slight distortion can give a site a gradient or an asymmetry that the structure's symmetry forbids. Where it makes a site's atoms differ, the largest is given. An NQR line leaves out the hyperfine field of that order, which would split it.", "The remaining notes are on the crystal's structure and ground state.", "r²SCAN binds monovalent Cu in oxides too weakly against divalent Cu and the metal, by about 0.1 eV for each Cu atom in our test against measurement. So it makes Cu₂O unstable against CuO and Cu, though the real one is stable.", "r²SCAN+U can choose the wrong magnetic order, or give one to a crystal that really has none.", "With a U, an order of the d orbitals can distort a crystal far more than it really does."], "caution": "Some of these results are doubtful; see the notes after them.", "values": {"sites": {"Cu": {"Vzz_1e21_V_per_m2": -18.1, "asymmetry": 0.49, "Vzz_axis": "at 80° to its shortest bond (to O)", "isotope": "63Cu", "quadrupole_coupling_size_MHz": 96.2, "highest_NQR_line_MHz": 50.0}, "Co": {"Vzz_1e21_V_per_m2": 8.68, "asymmetry": 0.86, "isotope": "59Co", "quadrupole_coupling_size_MHz": 88.1, "highest_NQR_line_MHz": 17.4}, "P1": {"Vzz_1e21_V_per_m2": 6.58, "asymmetry": 0.21}, "P2": {"Vzz_1e21_V_per_m2": 6.29, "asymmetry": 0.23}, "O1": {"Vzz_1e21_V_per_m2": 9.39, "asymmetry": 0.42, "isotope": "17O", "quadrupole_coupling_size_MHz": 5.81, "highest_NQR_line_MHz": 1.69}, "O2": {"Vzz_1e21_V_per_m2": 10.3, "asymmetry": 0.62, "isotope": "17O", "quadrupole_coupling_size_MHz": 6.39, "highest_NQR_line_MHz": 1.8}, "O3": {"Vzz_1e21_V_per_m2": 9.36, "asymmetry": 0.67, "isotope": "17O", "quadrupole_coupling_size_MHz": 5.79, "highest_NQR_line_MHz": 1.62}, "O4": {"Vzz_1e21_V_per_m2": 15.7, "asymmetry": 0.04, "isotope": "17O", "quadrupole_coupling_size_MHz": 9.7, "highest_NQR_line_MHz": 2.91}, "O5": {"Vzz_1e21_V_per_m2": 9.4, "asymmetry": 0.92, "isotope": "17O", "quadrupole_coupling_size_MHz": 5.82, "highest_NQR_line_MHz": 1.56}, "O6": {"Vzz_1e21_V_per_m2": 9.47, "asymmetry": 0.89, "isotope": "17O", "quadrupole_coupling_size_MHz": 5.86, "highest_NQR_line_MHz": 1.58}, "O7": {"Vzz_1e21_V_per_m2": 9.27, "asymmetry": 0.64, "isotope": "17O", "quadrupole_coupling_size_MHz": 5.74, "highest_NQR_line_MHz": 1.61}}}, "structure": {"cell": {"a": 4.555, "b": 5.231, "c": 5.411, "alpha": 101.29, "beta": 100.87, "gamma": 101.12}, "sites": [["Cu", "1a", 0, 0, 0], ["Co", "1a", 0.9897, 0.6456, 0.4066], ["P", "1a", 0.4231, 0.5123, 0.895], ["P", "1a", 0.6038, 0.1, 0.4763], ["O", "1a", 0.2399, 0.6717, 0.7521], ["O", "1a", 0.243, 0.3541, 0.0467], ["O", "1a", 0.2905, 0.9322, 0.3093], ["O", "1a", 0.5323, 0.3089, 0.6952], ["O", "1a", 0.7277, 0.6955, 0.0681], ["O", "1a", 0.7874, 0.932, 0.6183], ["O", "1a", 0.7883, 0.2535, 0.3249]], "relaxed_in": "r²SCAN+U (U = 2.3 eV on Co)", "starting_structure": "a calculated one from the Materials Project"}, "ground_state": {"method": "r²SCAN+U", "program": "dft", "energy_above_hull_meV_per_atom": 25, "magnetic_order": "antiferromagnetic"}, "notes_on_the_results": {"notes": ["By Löwdin's projections, Cu's d orbitals hold 9.25 electrons, and dxy + dx²−y² − (dxz + dyz)/2 − dz² is −0.65, with z along the axis of Vzz. These counts move charge from anions to cations, so they compare only between sites with like neighbours, and to about 0.03 electron. A positive imbalance makes Vzz more positive, but uneven p orbitals, which aren't counted, often outweigh it.", "Where the asymmetry is near 1, Vzz's sign and axis say little.", "The remaining notes are on the crystal's structure and ground state.", "The crystal's relaxation began in space group C2 with 11 atoms in the primitive cell, and didn't keep that symmetry.", "The crystal lies 25 meV per atom above another structure of this formula, one built by analogy with a form of ZnCoP₂O₇, in space group P2_1/c.", "The electrons with a U may settle in several states, and this is the lowest that a search found in this cell.", "The crystal has moments on Cu, which has no U, and in our tests on such compounds the gap in r²SCAN+U was typically a third of HSE06's."]}, "run_times": {"this_property": ["r²SCAN+U single point with electric field gradients (22 atoms, 168 k-points, spin-polarised): 57 s on 16 vCPUs (AMD EPYC).", "r²SCAN+U single point (22 atoms, 168 k-points, spin-polarised): 69 s on 16 vCPUs (AMD EPYC).", "Together these used 34 vCPU-minutes."]}}